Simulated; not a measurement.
{"formula": "FeGeSbO6", "space_group": "P4_2nm", "property": "electric field gradients and quadrupole couplings", "method": {"name": "r²SCAN+U (U = 2.5 eV on Fe)", "program": "dft", "known_error": "In our tests on 74 crystals, none a known magnet or with a U, 83 quadrupole couplings lay typically 10% from the measured ones, but small ones can be far off, and in four salts with nearly degenerate d orbitals Fe's Mössbauer splittings were mostly 1.6 to 3 times too large."}, "notes": ["The gradients are for atoms at rest. Vzz is the tensor's principal value of largest size. A coupling is the size of eQVzz/h, for the isotope's tabulated quadrupole moment Q (Stone, IAEA, INDC(NDS)-0833, 2021). A site's number counts its element's sites in the structure's order.", "Spin–orbit coupling is left out, which can move the gradients at and beside Sb. In our tests it moved some heavy elements' by next to nothing, and Bi's in Bi₂Se₃ by over half.", "The gradients are those of the magnetic state, whose order, uneven filling of the orbitals or slight distortion can give a site a gradient or an asymmetry that the structure's symmetry forbids. Where it makes a site's atoms differ, the largest is given. An NQR line leaves out the hyperfine field of that order, which would split it.", "The remaining notes are on the crystal's structure and ground state.", "In our tests on oxides, the gap in r²SCAN with a U missed measured ones by 0.5 eV on average, and was about as often too wide as too narrow.", "r²SCAN+U can choose the wrong magnetic order, or give one to a crystal that really has none."], "caution": "Some of these results are doubtful; see the notes after them.", "values": {"sites": {"Fe": {"Vzz_1e21_V_per_m2": 2.75, "asymmetry": 0.29}, "Ge": {"Vzz_1e21_V_per_m2": -2.6, "asymmetry": 0.34, "isotope": "73Ge", "quadrupole_coupling_size_MHz": 12.3, "highest_NQR_line_MHz": 2.03}, "Sb": {"Vzz_1e21_V_per_m2": -5.04, "asymmetry": 0.07, "Vzz_axis": "along c", "isotope": "121Sb", "quadrupole_coupling_size_MHz": 66.2, "highest_NQR_line_MHz": 19.8}, "O1": {"Vzz_1e21_V_per_m2": -10.5, "asymmetry": 0.81, "isotope": "17O", "quadrupole_coupling_size_MHz": 6.53, "highest_NQR_line_MHz": 1.78}, "O2": {"Vzz_1e21_V_per_m2": -11.0, "asymmetry": 0.52, "isotope": "17O", "quadrupole_coupling_size_MHz": 6.8, "highest_NQR_line_MHz": 1.95}, "O3": {"Vzz_1e21_V_per_m2": -11.4, "asymmetry": 0.75, "isotope": "17O", "quadrupole_coupling_size_MHz": 7.08, "highest_NQR_line_MHz": 1.95}}}, "structure": {"cell": {"a": 4.569, "c": 9.025}, "sites": [["Fe", "2a", 0, 0, 0], ["Ge", "2a", 0, 0, 0.3323], ["Sb", "2a", 0, 0, 0.6668], ["O", "4c", 0.1918, 0.1918, 0.1741], ["O", "4c", 0.1893, 0.1893, 0.4936], ["O", "4c", 0.2037, 0.2037, 0.8306]], "relaxed_in": "r²SCAN+U (U = 2.5 eV on Fe)", "starting_structure": "a guess, made by putting other elements into another crystal's structure, and relaxing or resizing it with learned potentials"}, "ground_state": {"method": "r²SCAN+U", "program": "dft", "energy_above_hull_meV_per_atom": 8, "magnetic_order": "antiferromagnetic"}, "notes_on_the_results": {"notes": ["By Löwdin's projections, Sb's p orbital along the axis of Vzz holds 0.58 electrons, and the two across it 0.58 each on average. These counts move charge from anions to cations, so they compare only between sites with like neighbours, and to about 0.03 electron. In our tests an imbalance of under 0.2 electron followed the gradient poorly.", "Where the asymmetry is near 1, Vzz's sign and axis say little."]}, "run_times": {"this_property": ["r²SCAN+U single point with electric field gradients (36 atoms, 96 k-points, spin-polarised): 74 s on 16 vCPUs (AMD EPYC).", "r²SCAN+U single point (36 atoms, 96 k-points, spin-polarised): 67 s on 16 vCPUs (AMD EPYC).", "Together these used 38 vCPU-minutes."]}}